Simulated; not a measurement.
{"formula": "Zr2TiPdN", "space_group": "P4/mmm", "property": "a calculation that gave no result", "of": {"calculation": "magnetocrystalline anisotropy", "settings": {"functional": "r2SCAN", "self-consistent": false}}, "method": {"name": "magnetocrystalline anisotropy, for the crystal as relaxed in r²SCAN", "program": "dft"}, "notes": ["The remaining notes are on the crystal's structure and ground state.", "r²SCAN can give a metal moments that are too large, or that the real one lacks, and can choose the wrong order."], "structure": {"cell": {"a": 4.471, "c": 4.039}, "sites": [["Zr", "2e", 0, 0.5, 0.5], ["Ti", "1a", 0, 0, 0], ["Pd", "1c", 0.5, 0.5, 0], ["N", "1b", 0, 0, 0.5]], "relaxed_in": "r²SCAN", "starting_structure": "a calculated one from the Alexandria database"}, "ground_state": {"method": "r²SCAN", "program": "dft", "energy_above_hull_meV_per_atom": 93, "magnetic_order": "ferromagnetic"}, "notes_on_the_results": {"notes": ["The anisotropy is not settled, since the spins' response to spin–orbit coupling could not be solved."]}, "run_times": {"this_calculation": ["r²SCAN single point with force-theorem magnetic anisotropy, stopped by an error (5 atoms, 432 k-points, spin-polarised): 23 s on 16 vCPUs (Intel Xeon)."]}}